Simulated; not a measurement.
{"formula": "Lu2O3", "space_group": "Ia-3", "property": "the elastic constants, and the bulk, shear and Young's moduli", "method": {"name": "small strains, starting from the crystal as relaxed in rev-vdW-DF2", "program": "VASP 6.6.1", "run_in": "rev-vdW-DF2", "as_run": ["VASP strained the relaxed crystal, in rev-vdW-DF2."], "in_general": "The cell is strained slightly along each independent direction, its atoms are relaxed, and the elastic constants are read from the stresses, in the ground state's own method and magnetic order. The moduli are Hill's means for a dense polycrystal at 0 K. They say how a perfect crystal gives at first, and nothing of when it yields or breaks. Our DFT code, VASP or ABINIT gives the forces and stresses, and our own scripts fit the constants to them. Outside our DFT code they also relax the atoms, and they correct VASP's stress for its cutoff."}, "notes": ["VASP strained the relaxed crystal, in rev-vdW-DF2."], "structure": {"cell": {"a": 10.361}, "sites": [["Lu", "8a", 0, 0, 0], ["Lu", "24d", 0.2831, 0, 0.25], ["O", "48e", 0.0973, 0.142, 0.6297]], "relaxed_in": "rev-vdW-DF2", "starting_structure": "a published one from the Crystallography Open Database, whose coordinates are uncertain"}, "values": {"bulk_modulus_in_GPa": 162, "shear_modulus_in_GPa": 71, "Young's_modulus_in_GPa": 185}, "notes_on_the_results": {"notes": ["Elastic constants in GPa (atoms relaxed under strains of about 1%): C₁₁ = 241, C₁₂ = 122, C₄₄ = 79.3.", "A polycrystal, by Hill's mean: bulk modulus 162 GPa, shear modulus 70.5 GPa, Young's modulus 185 GPa, Poisson's ratio 0.31."]}, "run_times": {"this_calculation": ["The learned potential PET-OMat, finite-difference Hessian to precondition DFT's relaxation, 3 runs (40 atoms): 8 to 11 s each on 4 vCPUs (Intel Xeon), summing to 30 s.", "VASP, rev-vdW-DF2 relaxation in a fixed cell for the elastic constants, 3 runs (40 atoms, 32 k-points): from 18 min (2 steps) to 39 min (3 steps) on 32 vCPUs (AMD EPYC), summing to 87 min.", "Together these used 47 vCPU-hours."]}}